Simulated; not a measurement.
{"formula": "SmMnSi2", "space_group": "Cmcm", "property": "Bader charges", "method": {"name": "r²SCAN, with Bader's analysis of the density", "program": "our DFT code", "known_error": "In our tests on ten compounds of lanthanides with 4f in the core, our DFT code's charge on the lanthanide was 0.03 to 0.08 e higher than VASP's, and no other element's differed by more."}, "notes": ["A Bader charge is not an oxidation state: in a salt it's usually smaller, and in an alloy it also counts how the atoms share the space.", "Our own script averages the atoms' charges, and gives any maximum of the density on a bond between two like atoms of a non-metal or metalloid to those atoms.", "Electrons between the atoms, as in an electride, count as an atom's unless the density has a maximum there.", "The remaining notes are on the crystal's structure and ground state.", "Sm is calculated as trivalent, with its 4f electrons held in the core, so their moment and levels are left out. Its PAW file is pslibrary's, regenerated with an added f projector that was set by agreement with VASP.", "r²SCAN can give a metal moments that are too large, or that the real one lacks, and can choose the wrong order."], "caution": "The crystal's structure or ground state is in some doubt; see the notes after the results.", "structure": {"cell": {"a": 4.088, "b": 17.444, "c": 4.026}, "sites": [["Sm", "4c", 0, 0.1002, 0.25], ["Mn", "4c", 0, 0.7504, 0.25], ["Si", "4c", 0, 0.3278, 0.25], ["Si", "4c", 0, 0.4652, 0.25]], "relaxed_in": "r²SCAN", "starting_structure": "a calculated one from the Materials Project"}, "values": {"mean_charges_e": {"Sm": 1.48, "Mn": 0.26, "Si": -0.87}, "mean_basin_volumes_Å3": {"Sm": 18.3, "Mn": 13.7, "Si": 19.9}}, "ground_state": {"method": "r²SCAN", "program": "our DFT code", "energy_above_hull_meV_per_atom": 0, "magnetic_order_without_4f_moments": "antiferromagnetic"}, "notes_on_the_results": {"notes": ["The remaining notes are on the crystal's structure and ground state.", "In its magnetic order, a distortion shifts atoms by up to 0.03 Å, which is averaged out in the structure that is given."]}, "run_times": {"this_property": ["Our DFT code, r²SCAN single point with Bader charges (16 atoms, 384 k-points, spin-polarised): 44 s on 16 vCPUs (AMD EPYC)."]}}